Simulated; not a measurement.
{"formula": "CoO", "space_group": "R-3m", "property": "the electronic and static permittivities, Born charges and optical vibrations at Γ", "method": {"name": "a repeat of the dielectric response, starting from the crystal as relaxed in r²SCAN+U (U = 2.3 eV on Co)", "program": "VASP 6.6.1", "the_first_calculation_was_run_in": "r²SCAN+U, with HSE06's ε∞", "as_run": ["The repeat took the electronic permittivity from our DFT code, so it doesn't test that."], "by_quantity": ["static permittivity: r²SCAN+U, with HSE06's ε∞; with our DFT code's ε∞"], "the_first_calculation_in_general": "Perturbation theory gives the electronic permittivity and, except in most magnets, the Born charges. Where it can't take the ground state's functional, another stands in. Harmonic vibrations give the ions' part. Against measurements, r²SCAN's electronic permittivity was typically 5% off (HSE06's 2%), at worst 31% high or 66% low, and the top frequency 3%. Across 120 crystals, r²SCAN's static permittivity was typically 4% off below 20, and 21% above. Our DFT code gives the electrons' response and force constants. A repeat uses VASP. Our own scripts take slopes where runs give only forces or Berry phases, impose symmetry and sum rules, find the modes, and apply Gonze and Lee's formulas."}, "notes": ["The repeat took the electronic permittivity from our DFT code, so it doesn't test that."], "values": {"static_permittivity": "13.1 (with our DFT code's ε∞)", "lowest_optical_vibration_at_Γ_in_cm⁻¹": 316, "highest_vibration_at_Γ_without_the_longitudinal_shift_in_cm⁻¹": 375, "highest_vibration_at_Γ_with_the_longitudinal_shift_in_cm⁻¹": 580}, "structure": {"cell": {"a": 3.025, "c": 7.321}, "sites": [["Co", "3a", 0, 0, 0], ["O", "3b", 0, 0, 0.5]], "relaxed_in": "r²SCAN+U (U = 2.3 eV on Co)", "starting_structure": "a measured one from the Crystallography Open Database"}, "notes_on_the_results": {"notes": ["VASP calculated the Born charges from Berry phases, and the vibrations at Γ from displacements, in r²SCAN+U, for the crystal as our DFT code relaxed it, in its magnetic order.", "Born charges in e, as means over directions: Co +2.23, O −2.23.", "Optical vibrations at Γ, without the longitudinal shift, in cm⁻¹: 316*, 375* (×2). Those marked * are infrared-active. The lowest one's kinetic energy is 79% O and 21% Co, and the highest one's 79% O and 21% Co. With our DFT code's electronic permittivity, the highest frequency with the field of a long polar wave is 580 cm⁻¹.", "With our DFT code's electronic part, whose mean is 4.91, VASP's charges and vibrations give a static permittivity of 11.8 in the plane of a and b and 15.7 along c, with a mean of 13.1. The polar vibrations' mean frequency, weighted by what each adds and taken over inverse squares, is 345 cm⁻¹."]}, "run_times": {"this_calculation": ["VASP, r²SCAN+U forces in one displaced cell for Γ phonons, 4 runs (4 atoms, 256 k-points, spin-polarised): 66 to 87 s each on 16 vCPUs, summing to 4.9 min.", "VASP, r²SCAN+U single point with Berry-phase polarisation, 3 runs (4 atoms, 8×8×8 k-mesh, spin-polarised): 63 s to 2.5 min each on 16 vCPUs, summing to 5.1 min.", "Together these used 2.7 vCPU-hours."]}}